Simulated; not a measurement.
{"formula": "CsBiSn2Br8", "space_group": "P-1", "property": "orbital make-up of the electronic states", "method": {"name": "r²SCAN+rVV10, with Löwdin's projections of the states", "program": "our DFT code", "known_error": "In our tests on 61 crystals, our DFT code and VASP agreed within 0.05 eV on a centre and 1 point on a share nine times in ten, but another choice of orbitals often changes a share by 10 to 60% of itself, and typically moves a centre by 0.1 eV, or by 0.3 for an early metal's d and 0.7 for a metal's p."}, "notes": ["Our DFT code projects the states on free atoms' orbitals, made orthogonal by Löwdin's method, and our own script averages over energy, so counts and shares are approximate.", "A shell's centre is the mean energy of the middle 80% of its filled states, over all its element's atoms, and its marks are the means around their 10% and 90% points. Its count includes its share of the bonds, so a formally empty shell has one too.", "Energies are from the valence-band top, and states are counted down to −17 eV. A shell may have gaps between its marks, so its centre is a mean and needn't be a level. Weight in a distant band can pull a mark far out, and the centre too.", "The shares of the highest filled and the lowest empty state are means over any states that are degenerate with them. Those within 0.3 eV can differ, since a flatter band nearby can outweigh that state.", "The rest of the states lies in shells that aren't named, such as most elements' outer s, or in no orbital, as between the atoms. Most metals' empty p shells aren't projected on, so their neighbours' counts and shares take in part of that weight.", "The empty d shell of Cs isn't projected on, so the other atoms' shares take in part of that weight.", "These states are calculated without spin–orbit coupling, which would split Bi 6p, Br 4p, Cs 5p and Sn 5p.", "The remaining notes are on the crystal's structure and ground state.", "Without spin–orbit coupling, the gap in r²SCAN+rVV10 of a compound of Pb, Bi or Po can be far wider than the real one, as it is in PbTe and Bi₂Te₃.", "With spin–orbit coupling a gap in r²SCAN+rVV10 is usually too narrow, so it needn't be nearer the real one than the gap without."], "caution": "The crystal's structure or ground state is in some doubt; see the notes after the results.", "structure": {"cell": {"a": 6.722, "b": 6.849, "c": 9.77, "alpha": 80.09, "beta": 81.2, "gamma": 89.91}, "sites": [["Cs", "1a", 0, 0, 0], ["Bi", "1b", 0, 0, 0.5], ["Sn", "2i", 0.4986, 0.5277, 0.2424], ["Br", "2i", 0.2425, 0.3587, 0.4855], ["Br", "2i", 0.2496, 0.8302, 0.6973], ["Br", "2i", 0.2819, 0.8946, 0.2766], ["Br", "2i", 0.2294, 0.452, 0.0818]], "relaxed_in": "r²SCAN+rVV10", "starting_structure": "a calculated one from the Alexandria database"}, "values": {"filled_shells": {"Cs 5p": {"electrons_per_atom": 6.0, "centre_eV": -7.38, "lower_mark_eV": -7.5, "upper_mark_eV": -7.2}, "Bi 6s": {"electrons_per_atom": 2.0, "centre_eV": -10.11, "lower_mark_eV": -13.2, "upper_mark_eV": -3.9}, "Bi 6p": {"electrons_per_atom": 2.0, "centre_eV": null, "lower_mark_eV": null, "upper_mark_eV": -2.4}, "Sn 5s": {"electrons_per_atom": 1.9, "centre_eV": -5.0, "lower_mark_eV": -7.6, "upper_mark_eV": -0.4}, "Sn 5p": {"electrons_per_atom": 1.5, "centre_eV": null, "lower_mark_eV": null, "upper_mark_eV": -1.1}, "Br 4p": {"electrons_per_atom": 5.4, "centre_eV": -2.02, "lower_mark_eV": -3.9, "upper_mark_eV": -0.9}}, "shares_within_0.3_eV_of_the_valence_band_top_percent": {"Br 4p": 67, "Sn 5s": 21, "Sn 5p": 7, "Bi 6s": 3, "Bi 6p": 1, "the rest": 1}, "shares_within_0.3_eV_of_the_conduction_band_bottom_percent": {"Bi 6p": 40, "Sn 5p": 33, "Br 4p": 15, "the rest": 11}, "shares_of_the_highest_filled_state_percent": {"Br 4p": 66, "Sn 5s": 22, "Sn 5p": 7, "Bi 6s": 5, "the rest": 1}, "shares_of_the_lowest_empty_state_percent": {"Sn 5p": 40, "Bi 6p": 37, "Br 4p": 11, "the rest": 12}}, "ground_state": {"method": "r²SCAN+rVV10", "program": "our DFT code", "energy_above_hull_meV_per_atom": 73, "magnetic_order": "none"}, "notes_on_the_results": {"notes": ["Part of Bi 6p lies far down, among the s bands, which pull its lower mark down to −13.1 eV, and can pull its centre too, which comes out at −4.52 eV, so neither is given as a value.", "Part of Sn 5p lies far down, among the s bands, which pull its lower mark down to −14.0 eV, and can pull its centre too, which comes out at −3.93 eV, so neither is given as a value.", "The highest energy at which Cs 5p holds most of the states is −7.32 eV, and the next band begins 0.65 eV above that.", "The remaining notes are on the crystal's structure and ground state.", "The crystal's relaxation moved far from the starting structure."]}, "run_times": {"this_property": ["Our DFT code, r²SCAN+rVV10 single point with density of states (12 atoms, 48 k-points, 486-point k-mesh for the density of states): 87 s on 16 vCPUs (Intel Xeon)."]}}